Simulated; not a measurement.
{"series": "desorption of a group V dimer, as the top layers change (reaction: 2 P (top layer) → P₂(g) + a dimer vacancy; crystal: Si; face: (001)-2×1; cover of the other sites: none; strain: strained by +3.0% in its plane; at the two atoms of one dimer (bare P and bare P))", "what_changes": "the top layers", "about": "These values are gathered from the members' own records, and the series may have further members that aren't given here. A pair of members is compared in the methods that have both. The methods disagree on it if two put it in opposite orders, each by more than any stated margin, and it's otherwise too close to tell if one is within that margin. Signs are counted likewise. A percentage is null where the mean size is within the margin. Agreement between methods doesn't show that they're right.", "quantities": [{"quantity": "the largest rise on the whole way from the reactants to the products, any desorption included, in eV", "methods_and_checks": ["Plane-wave PAW DFT on slabs in the DFT code, with no zero-point terms. A learned potential proposed the structures, r²SCAN+rVV10 converged them, and any other method is a single point on those. This sort of step hasn't been checked against measurements. Where 17 of our saddles' energies from the gas were set against experiments, mostly for small molecules on silicon and metals, r²SCAN+rVV10 was off by 0.38 eV on average (70% of their mean size), and too low in 16. On the same structures the error was 0.30 eV (55%) in rev-vdW-DF2, 0.28 eV (51%) in RPBE. RPBE has no dispersion term, so can put a state that dispersion binds, as it does a large adsorbed molecule, far too high. The methods' agreement is therefore also counted without it."], "members": [{"member": "one whole layer of the element that leaves", "note": "No saddle was found. Its own record lists a doubt.", "r²SCAN+rVV10": 5.12, "HSE06-D3(BJ)": 5.33, "rev-vdW-DF2": 5.18, "RPBE": 4.46}, {"member": "the crystal's own", "note": "No saddle was found.", "r²SCAN+rVV10": 5.1, "HSE06-D3(BJ)": 5.28, "rev-vdW-DF2": 4.66, "RPBE": 4.01}], "agreement": {"margin": 0.03, "all methods but RPBE": {"on_each_member's_sign": {"agree": 2, "disagree": 0}, "on_each_pair's_order": {"agree": 0, "disagree": 0, "too_close_to_tell": 1}}, "all methods": {"on_each_member's_sign": {"agree": 2, "disagree": 0}, "on_each_pair's_order": {"agree": 0, "disagree": 0, "too_close_to_tell": 1}}, "HSE06-D3(BJ) against r²SCAN+rVV10": {"on_each_member's_sign": {"agree": 2, "disagree": 0}, "on_each_pair's_order": {"agree": 0, "disagree": 0, "too_close_to_tell": 1}, "mean_difference": 0.195, "mean_absolute_difference_as_percent_of_the_mean_size": 3.8, "mean_absolute_difference_in_changes_between_members_as_percent_of_their_mean_size": null}, "rev-vdW-DF2 against r²SCAN+rVV10": {"on_each_member's_sign": {"agree": 2, "disagree": 0}, "on_each_pair's_order": {"agree": 0, "disagree": 0, "too_close_to_tell": 1}, "mean_difference": -0.19, "mean_absolute_difference_as_percent_of_the_mean_size": 4.9, "mean_absolute_difference_in_changes_between_members_as_percent_of_their_mean_size": null}, "RPBE against r²SCAN+rVV10": {"on_each_member's_sign": {"agree": 2, "disagree": 0}, "on_each_pair's_order": {"agree": 0, "disagree": 0, "too_close_to_tell": 1}, "mean_difference": -0.875, "mean_absolute_difference_as_percent_of_the_mean_size": 17.1, "mean_absolute_difference_in_changes_between_members_as_percent_of_their_mean_size": null}}}, {"quantity": "the reaction energy, in eV", "methods_and_checks": ["Plane-wave PAW DFT on slabs in the DFT code, with no zero-point terms. A learned potential proposed the structures, r²SCAN+rVV10 converged them, and any other method is a single point on those. This sort of step hasn't been checked against measurements. Where 17 of our saddles' energies from the gas were set against experiments, mostly for small molecules on silicon and metals, r²SCAN+rVV10 was off by 0.38 eV on average (70% of their mean size), and too low in 16. On the same structures the error was 0.30 eV (55%) in rev-vdW-DF2, 0.28 eV (51%) in RPBE. RPBE has no dispersion term, so can put a state that dispersion binds, as it does a large adsorbed molecule, far too high. The methods' agreement is therefore also counted without it."], "members": [{"member": "one whole layer of the element that leaves", "note": "Its own record lists a doubt.", "r²SCAN+rVV10": 5.12, "HSE06-D3(BJ)": 5.33, "rev-vdW-DF2": 5.18, "RPBE": 4.46}, {"member": "the crystal's own", "r²SCAN+rVV10": 5.08, "HSE06-D3(BJ)": 5.28, "rev-vdW-DF2": 4.66, "RPBE": 4.01}], "agreement": {"margin": 0.03, "all methods but RPBE": {"on_each_member's_sign": {"agree": 2, "disagree": 0}, "on_each_pair's_order": {"agree": 1, "disagree": 0}}, "all methods": {"on_each_member's_sign": {"agree": 2, "disagree": 0}, "on_each_pair's_order": {"agree": 1, "disagree": 0}}, "HSE06-D3(BJ) against r²SCAN+rVV10": {"on_each_member's_sign": {"agree": 2, "disagree": 0}, "on_each_pair's_order": {"agree": 1, "disagree": 0}, "mean_difference": 0.205, "mean_absolute_difference_as_percent_of_the_mean_size": 4.0, "mean_absolute_difference_in_changes_between_members_as_percent_of_their_mean_size": 25.0}, "rev-vdW-DF2 against r²SCAN+rVV10": {"on_each_member's_sign": {"agree": 2, "disagree": 0}, "on_each_pair's_order": {"agree": 1, "disagree": 0}, "mean_difference": -0.18, "mean_absolute_difference_as_percent_of_the_mean_size": 4.7, "mean_absolute_difference_in_changes_between_members_as_percent_of_their_mean_size": 1200.0}, "RPBE against r²SCAN+rVV10": {"on_each_member's_sign": {"agree": 2, "disagree": 0}, "on_each_pair's_order": {"agree": 1, "disagree": 0}, "mean_difference": -0.865, "mean_absolute_difference_as_percent_of_the_mean_size": 17.0, "mean_absolute_difference_in_changes_between_members_as_percent_of_their_mean_size": 1025.0}}}]}